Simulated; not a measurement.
{"formula": "Y2RuPd", "space_group": "P4/mmm", "property": "Mössbauer parameters", "of": {"nucleus": "99Ru"}, "method": {"name": "r²SCAN", "program": "dft", "known_error": "In our tests its isomer shifts missed 11 measured ones by 0.06 mm/s on average, of a range of 1.9."}, "notes": ["The parameters are for atoms at rest. Velocities are for the γ ray of 89.4 keV. The coupling is eQVzz, for the excited level's tabulated quadrupole moment Q of +231 mb (Stone, IAEA, INDC(NDS)-0833, 2021).", "The isomer shift is against Ru metal, from the density at the nucleus by a straight line that is fitted to the measured shifts of 11 sites. Four of those are complex ions, which we calculated in salts of our own choice. We haven't compared this nucleus's calculated couplings with measured ones."], "caution": "The crystal's structure or ground state is in some doubt; see the notes after the results.", "structure": {"cell": {"a": 3.442, "c": 6.897}, "sites": [["Y", "2g", 0, 0, 0.2394], ["Ru", "1c", 0.5, 0.5, 0], ["Pd", "1d", 0.5, 0.5, 0.5]], "relaxed_in": "r²SCAN", "starting_structure": "a calculated one from the Open Quantum Materials Database"}, "values": {"sites": {"Ru": {"isomer_shift_mm_per_s": -0.13, "quadrupole_coupling_mm_per_s": 0.32, "Vzz_1e21_V_per_m2": 4.17, "asymmetry": 0, "Vzz_axis": "along c"}}}, "ground_state": {"method": "r²SCAN", "program": "dft", "energy_above_hull_meV_per_atom": 0, "magnetic_order": "none"}, "notes_on_the_results": {"notes": ["By Löwdin's projections, Ru's d orbitals hold 7.53 electrons, and dxy + dx²−y² − (dxz + dyz)/2 − dz² is −0.07, with z along the axis of Vzz. These counts move charge from anions to cations, so they compare only between sites with like neighbours, and to about 0.03 electron. A positive imbalance makes Vzz more positive, but uneven p orbitals, which aren't counted, often outweigh it.", "The remaining notes are on the crystal's structure and ground state.", "Learned potentials relaxed some other structures of this formula and put them higher, and DFT didn't calculate them, so one may still be lower."]}, "run_times": {"this_property": ["r²SCAN single point with electric field gradients (4 atoms, 12,288 k-points): 15 s on 16 vCPUs (AMD EPYC).", "r²SCAN single point with electric field gradients (4 atoms, 4,624 k-points): 24 s on 4 vCPUs (AMD EPYC).", "r²SCAN single point (4 atoms, 2,560 k-points): 18 s on 4 vCPUs (AMD EPYC).", "Together these used 6.8 vCPU-minutes."]}}